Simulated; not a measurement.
{"formula": "Pa3As4", "space_group": "I-43d", "property": "magnetic ordering temperature, exchange couplings and magnons", "method": {"name": "r²SCAN linear response, with a classical Monte Carlo", "program": "The DFT code and UppASD 6.0.2"}, "notes": ["The spins are turned slightly, with all the electrons free to relax, and the energy is mapped on E = −Σ J e·e over pairs of unit vectors, so a positive J favours parallel spins.", "The response is on a k-mesh of 343 points, with 152 empty bands and a smearing of 0.1 eV.", "The Curie–Weiss temperature is much rougher than an ordering temperature, and can have the wrong sign where couplings compete.", "The remaining notes are on the crystal's structure and ground state.", "Few compounds of Pa have been made, so a missing competing phase is likelier than usual.", "A partly filled 5f shell has several states in r²SCAN, and a calculation can end in one that is up to 0.1 eV per atom above the lowest, with another gap and another ranking of the magnetic orders. In our tests, r²SCAN's volumes for metals with moments on uranium, plutonium or americium ran from 6% too small to 15% too large.", "The ground state's moments on protactinium are the spins alone, without the orbital moments that spin–orbit coupling brings. The real moments on protactinium, and their order, may be quite different, and in many such metals they vanish.", "DFT can miss strong correlation in the 5f bands of protactinium, so the real states at the Fermi level may be quite different.", "r²SCAN can give a metal moments that are too large, or that the real one lacks, and can choose the wrong order."], "caution": "Some of these results are doubtful; see the notes after them.", "structure": {"cell": {"a": 8.6}, "sites": [["Pa", "12a", 0.375, 0, 0.25], ["As", "16c", 0.0782, 0.0782, 0.0782]], "relaxed_in": "r²SCAN", "starting_structure": "a calculated one from the Materials Project"}, "values": {"curie_temperature_K": null}, "ground_state": {"method": "r²SCAN", "program": "dft", "energy_above_hull_meV_per_atom": 0, "magnetic_order": "ferromagnetic"}, "notes_on_the_results": {"notes": ["Because of the f moments of Pa, none of the figures below is given as a value.", "In this calculation it is a metal. Its spins are Pa 0.95 μB, with what they induce around them. Spin–orbit coupling is left out, and the functional describes the f moments of Pa badly, so what follows may be far from the truth.", "The chief couplings in meV, each with the first atom's number of such neighbours: Pa–Pa +11.3 (8 at 4.02 Å), +4.3 (4 at 4.81 Å), +1.8 (8 at 5.89 Å), +0.42 (8 at 7.45 Å), +1.1 (4 at 7.75 Å), −0.6 (16 at 8.46 Å). They are chosen by strength, number and nearness, and the strongest left out is Pa–Pa −1.1 (2 at 8.60 Å), +0.1 (4 at 8.60 Å).", "All of one atom's couplings add up to: Pa +117 meV. The model fades them out between 7 and 14 Å, and each sum is of the faded ones, though the chief couplings are given whole.", "In the model this order is stable against every small turn, so no spiral, canting or other order lies lower.", "In a classical Monte Carlo (UppASD) it orders at 351 K, against 454 K in mean field. Moments this small change their size as they turn, which the model leaves out, so the temperatures may be wrong by a factor of two or more. The Curie–Weiss temperature is +454 K.", "Magnons, by UppASD's linear spin-wave theory without anisotropy: their band is 318 meV wide, and the stiffness D of ħω = Dq² is 570 meV Å². That is an exchange stiffness A of 4.1 pJ/m. The higher magnons would be broadened by the electrons' spin flips. The model holds these small moments at a fixed size, so its magnons may be far off.", "The remaining notes are on the crystal's structure and ground state.", "Spin–orbit coupling takes the ground state's density of states at the Fermi level from 1.31 to 1.59 per eV per atom. So large a change may come from a sharp peak, and is then unreliable."]}, "run_times": {"this_property": ["r²SCAN single point (14 atoms, 4×4×4 k-mesh, spin-polarised, light settings): 31 s on 4 vCPUs (AMD EPYC).", "r²SCAN single point with exchange couplings (14 atoms, 7×7×7 k-mesh, spin-polarised): 24 min on 16 vCPUs (AMD EPYC).", "UppASD, classical Heisenberg Monte Carlo temperature scan with the model's ground state and spin waves (6 spins and 582 couplings per cell, supercells of some thousands of spins): 44 s on 16 vCPUs (AMD EPYC).", "Together these used 6.6 vCPU-hours."]}}